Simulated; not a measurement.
{"material": "Cr(110) on ZrSi(210) (FeB structure)", "family": "metal films on silicides and a germanide", "design": {"metal": "Cr(110)", "substrate": "ZrSi(210)"}, "interface": "Cr(110) on ZrSi(210) (FeB structure)", "metal_structure": "bcc", "model": "A clean film on a clean face, at 0 K. It is strained to a common cell with at least six of its atoms to a layer, and never to a smaller one or a multiple of that, even where the two lattices match, so it usually meets the face at many different sites. The work of adhesion is the work to part them, or twice the metal's surface energy if that is less. The contact angle follows from it by the Young–Dupré equation.", "method": "r²SCAN+rVV10 with PAW at 450 eV, in our DFT code. The learned potential PET-MAD searched for the face's reconstruction and the film's placing, and DFT relaxed the lowest that it found, with the ceramic's lower half held and the film's outer layers rigid. There is no dipole correction. Each material's crystal and surface energy, and an insulator's band edges, were calculated once beforehand, and aren't among this design's timed runs.", "check_against_measurements": {"summary": "No measurement of wetting was found for these crystals, so the values are unchecked. On insulating oxides and halides, the same method's changes were 0.73 J/m² off, against 0.84 for predicting none.", "properties": {}}, "warnings": ["This method makes chromium far too magnetic, with 2.4 to 2.8 μB inside test films and a lattice constant of 2.945 Å in our DFT code, and 2.7 μB and 2.950 Å for the crystal in VASP, against a measured 0.62 μB and 2.884 Å (as quoted by Harris-Lee et al. 2021, arXiv:2103.02532). Held nonmagnetic, in cells of other strains, its surface energy was a quarter higher, and its work to part about 0.1 J/m² higher on three oxides and 1.0 higher on one nitride. So its values needn't be real chromium's.", "The pair was screened for reactions by a potential with no spin, which can miss this metal's."], "work_of_adhesion_J_per_m2": 3.37, "work_to_part_J_per_m2": 3.37, "work_to_part_before_sides_relax_J_per_m2": 3.57, "work_to_part_by_PET_MAD_J_per_m2": 3.78, "given_back_as_sides_relax_J_per_m2": {"film": 0.1, "ceramic": 0.1}, "contact_angle_degrees": 86, "metal_surface_energy_J_per_m2": 3.13, "ceramic_surface_energy_mean_of_both_faces_J_per_m2": 1.79, "first_layer_above_highest_ceramic_atom_angstrom": 2.01, "first_layer_to_nearest_ceramic_atom": {"Cr–Si": {"least_angstrom": 2.38, "mean_angstrom": 2.71, "film_atoms": 18, "film_atoms_near_the_least": 11, "near_means_within_angstrom": 0.35}, "Cr–Zr": {"least_angstrom": 2.61, "mean_angstrom": 2.96, "film_atoms": 18, "film_atoms_near_the_least": 6, "near_means_within_angstrom": 0.35}}, "in_the_top_angstrom_of_a_cell_of_the_bare_face": "4 Si and 4 Zr", "area_angstrom2": 109.4, "film_principal_strains": [0.0402, -0.0476], "angle_as_laid_between_film_shortest_in_plane_bond_and_face_shortest_repeat_degrees": 0.0, "k_mesh": [5, 2, 1], "crystals": ["ZrSi is indexed in Pnma, with a = 6.993 Å, b = 3.785 Å, c = 5.306 Å, as DFT relaxed it. It started from the Materials Project's entry mp-893, which PET-MAD relaxed first."], "structure_relaxed_by_PET_MAD": {"cell_angstrom": [[0.0, 5.306, 0.0], [-20.613, 0.0, 0.0], [0.0, 0.0, 27.571]], "elements": ["Si", "Si", "Si", "Si", "Zr", "Zr", "Zr", "Zr", "Zr", "Zr", "Zr", "Zr", "Si", "Si", "Si", "Si", "Si", "Si", "Si", "Si", "Zr", "Zr", "Zr", "Zr", "Zr", "Zr", "Zr", "Zr", "Si", "Si", "Si", "Si", "Si", "Si", "Si", "Si", "Zr", "Zr", "Zr", "Zr", "Zr", "Zr", "Zr", "Zr", "Si", "Si", "Si", "Si", "Si", "Si", "Si", "Si", "Zr", "Zr", "Zr", "Zr", "Zr", "Zr", "Zr", "Zr", "Si", "Si", "Si", "Si", "Cr", "Cr", "Cr", "Cr", "Cr", "Cr", "Cr", "Cr", "Cr", "Cr", "Cr", "Cr", "Cr", "Cr", "Cr", "Cr", "Cr", "Cr", "Cr", "Cr", "Cr", "Cr", "Cr", "Cr", "Cr", "Cr", "Cr", "Cr", "Cr", "Cr", "Cr", "Cr", "Cr", "Cr", "Cr", "Cr", "Cr", "Cr", "Cr", "Cr", "Cr", "Cr", "Cr", "Cr", "Cr", "Cr", "Cr", "Cr", "Cr", "Cr", "Cr", "Cr", "Cr", "Cr", "Cr", "Cr", "Cr", "Cr", "Cr", "Cr", "Cr", "Cr", "Cr", "Cr", "Cr", "Cr", "Cr", "Cr", "Cr", "Cr", "Cr", "Cr"], "positions_angstrom": [[-3.272, 1.898, 5.5], [-13.578, 1.898, 5.5], [-8.425, 0.754, 5.5], [-18.731, 0.754, 5.5], [-0.593, 2.005, 5.85], [-10.899, 2.005, 5.85], [-5.746, 0.648, 5.85], [-16.052, 0.648, 5.85], [-2.663, 4.64, 6.326], [-12.97, 4.64, 6.326], [-7.816, 3.319, 6.326], [-18.122, 3.319, 6.326], [-5.083, 3.349, 6.205], [-15.389, 3.349, 6.205], [-10.236, 4.609, 6.206], [-20.542, 4.609, 6.206], [-6.059, 1.963, 8.141], [-16.365, 1.963, 8.141], [-0.906, 0.69, 8.142], [-11.212, 0.69, 8.142], [-3.336, 1.999, 8.307], [-13.642, 1.999, 8.307], [-8.488, 0.654, 8.307], [-18.795, 0.654, 8.307], [-5.422, 4.644, 8.825], [-15.728, 4.644, 8.825], [-0.268, 3.316, 8.825], [-10.575, 3.316, 8.825], [-7.848, 3.38, 8.988], [-18.154, 3.38, 8.988], [-2.694, 4.579, 8.988], [-13.001, 4.579, 8.988], [-8.795, 1.943, 10.701], [-19.066, 1.898, 10.739], [-3.64, 0.753, 10.716], [-13.936, 0.724, 10.701], [-6.074, 2.039, 10.935], [-16.37, 1.961, 10.876], [-0.903, 0.65, 10.866], [-11.228, 0.674, 10.89], [-8.147, 4.693, 11.442], [-18.419, 4.623, 11.446], [-2.96, 3.35, 11.451], [-13.302, 3.282, 11.421], [-0.213, 3.34, 11.529], [-10.571, 3.337, 11.474], [-5.404, 4.673, 11.594], [-15.704, 4.618, 11.487], [-6.415, 0.829, 13.526], [-16.487, 0.809, 14.114], [-1.176, 1.97, 13.27], [-11.489, 1.76, 14.105], [-8.88, 2.081, 13.418], [-19.082, 1.936, 13.535], [-3.615, 0.778, 13.492], [-13.912, 0.526, 13.413], [-0.505, 4.694, 13.828], [-11.051, 4.452, 13.779], [-5.727, 3.421, 13.96], [-16.084, 3.374, 13.734], [-2.885, 3.427, 14.238], [-13.53, 3.155, 14.175], [-8.341, 4.808, 14.151], [-18.494, 4.514, 14.263], [-10.069, 5.311, 16.051], [-7.783, 6.868, 15.985], [-12.361, 8.73, 16.165], [-17.161, 5.109, 16.185], [-14.809, 6.954, 16.014], [-19.504, 8.625, 16.156], [-24.058, 4.999, 16.097], [-21.77, 6.955, 15.804], [-26.276, 8.582, 16.448], [-10.191, 7.801, 16.114], [-7.828, 4.06, 16.24], [-12.523, 6.075, 16.082], [-17.236, 7.741, 16.047], [-14.864, 4.337, 16.032], [-19.547, 5.94, 16.094], [-24.14, 7.628, 16.195], [-21.865, 4.102, 16.238], [-26.232, 5.919, 15.971], [-11.376, 6.875, 18.035], [-9.089, 8.623, 18.028], [-13.688, 5.135, 17.99], [-18.291, 6.873, 18.028], [-15.975, 8.642, 18.016], [-20.605, 5.134, 18.015], [-25.121, 6.782, 18.091], [-22.859, 8.575, 18.057], [-27.424, 5.112, 18.082], [-9.088, 5.974, 18.028], [-27.423, 7.656, 18.121], [-11.361, 4.26, 18.036], [-15.983, 6.018, 18.027], [-13.681, 7.798, 18.01], [-18.288, 4.2, 18.042], [-22.844, 5.977, 18.039], [-20.575, 7.728, 18.046], [-25.122, 4.225, 18.122], [-10.252, 5.091, 19.988], [-7.962, 6.86, 19.988], [-12.542, 8.629, 19.988], [-17.123, 5.091, 19.988], [-14.833, 6.86, 19.988], [-19.413, 8.629, 19.988], [-23.994, 5.091, 19.988], [-21.704, 6.86, 19.988], [-26.284, 8.629, 19.988], [-10.252, 7.744, 19.988], [-7.962, 4.207, 19.988], [-12.542, 5.976, 19.988], [-17.123, 7.744, 19.988], [-14.833, 4.207, 19.988], [-19.413, 5.976, 19.988], [-23.994, 7.744, 19.988], [-21.704, 4.207, 19.988], [-26.284, 5.976, 19.988], [-11.397, 6.86, 22.071], [-9.107, 8.629, 22.071], [-13.688, 5.091, 22.071], [-18.268, 6.86, 22.071], [-15.978, 8.629, 22.071], [-20.558, 5.091, 22.071], [-25.139, 6.86, 22.071], [-22.849, 8.629, 22.071], [-27.429, 5.091, 22.071], [-9.107, 5.976, 22.071], [-27.429, 7.744, 22.071], [-11.397, 4.207, 22.071], [-15.978, 5.976, 22.071], [-13.687, 7.744, 22.071], [-18.268, 4.207, 22.071], [-22.849, 5.976, 22.071], [-20.558, 7.744, 22.071], [-25.139, 4.207, 22.071]]}, "structure_relaxed_by_DFT": {"cell_angstrom": [[0.0, 5.306, 0.0], [-20.613, 0.0, 0.0], [0.0, 0.0, 27.571]], "elements": ["Si", "Si", "Si", "Si", "Zr", "Zr", "Zr", "Zr", "Zr", "Zr", "Zr", "Zr", "Si", "Si", "Si", "Si", "Si", "Si", "Si", "Si", "Zr", "Zr", "Zr", "Zr", "Zr", "Zr", "Zr", "Zr", "Si", "Si", "Si", "Si", "Si", "Si", "Si", "Si", "Zr", "Zr", "Zr", "Zr", "Zr", "Zr", "Zr", "Zr", "Si", "Si", "Si", "Si", "Si", "Si", "Si", "Si", "Zr", "Zr", "Zr", "Zr", "Zr", "Zr", "Zr", "Zr", "Si", "Si", "Si", "Si", "Cr", "Cr", "Cr", "Cr", "Cr", "Cr", "Cr", "Cr", "Cr", "Cr", "Cr", "Cr", "Cr", "Cr", "Cr", "Cr", "Cr", "Cr", "Cr", "Cr", "Cr", "Cr", "Cr", "Cr", "Cr", "Cr", "Cr", "Cr", "Cr", "Cr", "Cr", "Cr", "Cr", "Cr", "Cr", "Cr", "Cr", "Cr", "Cr", "Cr", "Cr", "Cr", "Cr", "Cr", "Cr", "Cr", "Cr", "Cr", "Cr", "Cr", "Cr", "Cr", "Cr", "Cr", "Cr", "Cr", "Cr", "Cr", "Cr", "Cr", "Cr", "Cr", "Cr", "Cr", "Cr", "Cr", "Cr", "Cr", "Cr", "Cr", "Cr", "Cr"], "positions_angstrom": [[-3.272, 1.898, 5.5], [-13.578, 1.898, 5.5], [-8.425, 0.754, 5.5], [-18.731, 0.754, 5.5], [-0.593, 2.005, 5.85], [-10.899, 2.005, 5.85], [-5.746, 0.648, 5.85], [-16.052, 0.648, 5.85], [-2.663, 4.64, 6.326], [-12.97, 4.64, 6.326], [-7.816, 3.319, 6.326], [-18.122, 3.319, 6.326], [-5.083, 3.349, 6.205], [-15.389, 3.349, 6.205], [-10.236, 4.609, 6.206], [-20.542, 4.609, 6.206], [-6.059, 1.963, 8.141], [-16.365, 1.963, 8.141], [-0.906, 0.69, 8.142], [-11.212, 0.69, 8.142], [-3.336, 1.999, 8.307], [-13.642, 1.999, 8.307], [-8.488, 0.654, 8.307], [-18.795, 0.654, 8.307], [-5.422, 4.644, 8.825], [-15.728, 4.644, 8.825], [-0.268, 3.316, 8.825], [-10.575, 3.316, 8.825], [-7.848, 3.38, 8.988], [-18.154, 3.38, 8.988], [-2.694, 4.579, 8.988], [-13.001, 4.579, 8.988], [-8.845, 1.935, 10.704], [-19.134, 1.906, 10.714], [-3.684, 0.75, 10.709], [-13.985, 0.718, 10.711], [-6.121, 2.018, 10.904], [-16.424, 1.958, 10.888], [-0.963, 0.652, 10.892], [-11.273, 0.679, 10.911], [-8.202, 4.677, 11.404], [-18.502, 4.628, 11.411], [-3.044, 3.334, 11.408], [-13.354, 3.286, 11.396], [-0.304, 3.336, 11.53], [-10.629, 3.345, 11.515], [-5.473, 4.65, 11.55], [-15.783, 4.596, 11.515], [-6.46, 0.766, 13.428], [-16.743, 0.658, 13.547], [-1.299, 1.98, 13.344], [-11.61, 1.846, 13.892], [-8.894, 2.084, 13.404], [-19.201, 1.918, 13.466], [-3.726, 0.73, 13.451], [-14.055, 0.561, 13.421], [-0.634, 4.677, 13.811], [-11.053, 4.556, 13.799], [-5.832, 3.369, 13.864], [-16.144, 3.264, 13.747], [-3.085, 3.431, 14.14], [-13.534, 3.275, 14.115], [-8.331, 4.753, 14.15], [-18.58, 4.48, 14.174], [-10.053, 4.866, 16.272], [-7.825, 6.577, 16.097], [-12.376, 8.432, 16.246], [-17.044, 4.95, 16.126], [-14.757, 6.768, 16.125], [-19.405, 8.468, 16.173], [-23.924, 4.849, 16.165], [-21.662, 6.68, 15.99], [-26.169, 8.358, 16.442], [-10.146, 7.521, 16.106], [-7.781, 3.843, 16.285], [-12.427, 5.791, 16.136], [-17.134, 7.547, 16.118], [-14.724, 4.091, 16.163], [-19.413, 5.793, 16.184], [-23.971, 7.472, 16.231], [-21.684, 3.976, 16.363], [-26.185, 5.691, 16.045], [-11.302, 6.648, 18.272], [-9.01, 8.376, 18.282], [-13.606, 4.919, 18.256], [-18.205, 6.673, 18.257], [-15.91, 8.458, 18.24], [-20.498, 4.904, 18.284], [-25.057, 6.59, 18.303], [-22.791, 8.391, 18.302], [-27.342, 4.866, 18.303], [-9.004, 5.752, 18.277], [-27.343, 7.473, 18.32], [-11.3, 4.001, 18.28], [-15.908, 5.801, 18.244], [-13.61, 7.561, 18.262], [-18.203, 4.017, 18.252], [-22.784, 5.77, 18.282], [-20.498, 7.524, 18.273], [-25.053, 3.994, 18.318], [-10.179, 4.879, 20.364], [-7.888, 6.648, 20.364], [-12.469, 8.417, 20.364], [-17.05, 4.879, 20.364], [-14.759, 6.648, 20.364], [-19.34, 8.417, 20.364], [-23.92, 4.879, 20.364], [-21.63, 6.648, 20.364], [-26.211, 8.417, 20.364], [-10.179, 7.532, 20.364], [-7.888, 3.995, 20.364], [-12.469, 5.764, 20.364], [-17.05, 7.532, 20.364], [-14.759, 3.995, 20.364], [-19.34, 5.764, 20.364], [-23.92, 7.532, 20.364], [-21.63, 3.995, 20.364], [-26.211, 5.764, 20.364], [-11.324, 6.648, 22.446], [-9.034, 8.417, 22.446], [-13.614, 4.879, 22.446], [-18.195, 6.648, 22.446], [-15.904, 8.417, 22.446], [-20.485, 4.879, 22.446], [-25.066, 6.648, 22.446], [-22.775, 8.417, 22.446], [-27.356, 4.879, 22.446], [-9.034, 5.764, 22.446], [-27.356, 7.532, 22.446], [-11.324, 3.995, 22.446], [-15.904, 5.764, 22.446], [-13.614, 7.532, 22.446], [-18.195, 3.995, 22.446], [-22.775, 5.764, 22.446], [-20.485, 7.532, 22.446], [-25.066, 3.995, 22.446]]}, "run_times": ["search of a film's placings with PET-MAD (136 atoms): 113 s on 16 vCPUs (AMD EPYC).", "r²SCAN+rVV10 relaxation of a slab in our DFT code (136 atoms): 1,796 s on 60 vCPUs (AMD EPYC).", "r²SCAN+rVV10 relaxation of a slab in our DFT code, 6 runs (64 to 72 atoms): 94 to 465 s each on 16 vCPUs (AMD EPYC, Intel Xeon)."]}